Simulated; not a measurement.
{"formula": "C36H28Fe3N10S2", "space_group": "P-1", "property": "electric field gradients and quadrupole couplings", "method": {"name": "r²SCAN+rVV10", "program": "dft", "known_error": "In our tests on 74 crystals, 83 quadrupole couplings of various elements lay typically 10% from the measured ones, and within 25% four times in five, though small ones can be far off."}, "notes": ["The gradients are for atoms at rest. Vzz is the tensor's principal value of largest size. A coupling is the size of eQVzz/h, for the isotope's tabulated quadrupole moment Q (Stone, IAEA, INDC(NDS)-0833, 2021). A site's number counts its element's sites in the structure's order.", "Our tests had no ²H, and no ¹⁴N in a molecule. Where water or a CH₃, NH₃ or NH₄ group turns, a measured coupling is an average, and can be far smaller."], "caution": "Some of these results are doubtful; see the notes after them.", "structure": {"cell": {"a": 7.486, "b": 10.161, "c": 11.934, "alpha": 112.53, "beta": 92.96, "gamma": 104.09}, "sites": [["Fe", "1a", 0, 0, 0], ["Fe", "2i", 0.0317, 0.6938, 0.3519], ["C", "2i", 0.0561, 0.3841, 0.8316], ["C", "2i", 0.09, 0.2439, 0.7684], ["C", "2i", 0.1158, 0.69, 0.5149], ["C", "2i", 0.1469, 0.8395, 0.527], ["C", "2i", 0.1535, 0.482, 0.7809], ["C", "2i", 0.2073, 0.2566, 0.6803], ["C", "2i", 0.2186, 0.6195, 0.4244], ["C", "2i", 0.2176, 0.1328, 0.2581], ["C", "2i", 0.2474, 0.4045, 0.6872], ["C", "2i", 0.242, 0.8664, 0.8605], ["C", "2i", 0.2688, 0.8616, 0.4436], ["C", "2i", 0.2843, 0.7367, 0.7949], ["C", "2i", 0.3128, 0.7255, 0.3804], ["C", "2i", 0.3223, 0.0212, 0.8882], ["C", "2i", 0.3189, 0.2558, 1.0207], ["C", "2i", 0.4352, 0.7703, 0.1], ["C", "2i", 0.4819, 0.0775, 0.8476], ["C", "2i", 0.5151, 0.6808, 0.0095], ["N", "2i", 0.0525, 0.6924, 0.8984], ["N", "2i", 0.1005, 0.8338, 0.9215], ["N", "2i", 0.125, 0.0532, 0.162], ["N", "2i", 0.1642, 0.6332, 0.8207], ["N", "2i", 0.2354, 0.1093, 0.9691], ["H", "2i", 0.0243, 0.6389, 0.5631], ["H", "2i", 0.0319, 0.1449, 0.7835], ["H", "2i", 0.0249, 0.5874, 0.0951], ["H", "2i", 0.0814, 0.9187, 0.5852], ["H", "2i", 0.2243, 0.5058, 0.3934], ["H", "2i", 0.253, 0.1687, 0.6149], ["H", "2i", 0.2489, 0.3228, 0.0872], ["H", "2i", 0.3152, 0.9622, 0.4285], ["H", "2i", 0.3081, 0.7237, 0.1277], ["H", "2i", 0.3284, 0.4479, 0.6302], ["H", "2i", 0.3865, 0.7128, 0.735], ["H", "2i", 0.4011, 0.7053, 0.3105], ["H", "2i", 0.4496, 0.5626, -0.0387], ["H", "2i", 0.4592, -0.0019, 0.2208], ["S", "2i", 0.3526, 0.2363, 0.3891]], "relaxed_in": "r²SCAN+rVV10", "starting_structure": "a measured one from the Crystallography Open Database"}, "values": {"sites": {"Fe1": {"Vzz_1e21_V_per_m2": 3.24, "asymmetry": 0.76}, "Fe2": {"Vzz_1e21_V_per_m2": 11.6, "asymmetry": 0.02}, "C1": {"Vzz_1e21_V_per_m2": 1.33, "asymmetry": 0.85}, "C2": {"Vzz_1e21_V_per_m2": 2.0, "asymmetry": 0.53}, "C3": {"Vzz_1e21_V_per_m2": 2.01, "asymmetry": 0.25}, "C4": {"Vzz_1e21_V_per_m2": 2.0, "asymmetry": 0.26}, "C5": {"Vzz_1e21_V_per_m2": 2.64, "asymmetry": 0.54}, "C6": {"Vzz_1e21_V_per_m2": 1.9, "asymmetry": 0.45}, "C7": {"Vzz_1e21_V_per_m2": 2.01, "asymmetry": 0.26}, "C8": {"Vzz_1e21_V_per_m2": -3.01, "asymmetry": 0.11}, "C9": {"Vzz_1e21_V_per_m2": 1.43, "asymmetry": 0.84}, "C10": {"Vzz_1e21_V_per_m2": -1.62, "asymmetry": 0.13}, "C11": {"Vzz_1e21_V_per_m2": 2.08, "asymmetry": 0.35}, "C12": {"Vzz_1e21_V_per_m2": -2.67, "asymmetry": 0.12}, "C13": {"Vzz_1e21_V_per_m2": 1.99, "asymmetry": 0.21}, "C14": {"Vzz_1e21_V_per_m2": -2.18, "asymmetry": 0.86}, "C15": {"Vzz_1e21_V_per_m2": 2.95, "asymmetry": 0.96}, "C16": {"Vzz_1e21_V_per_m2": 3.59, "asymmetry": 0.06}, "C17": {"Vzz_1e21_V_per_m2": 2.99, "asymmetry": 0.21}, "C18": {"Vzz_1e21_V_per_m2": 2.78, "asymmetry": 0.07}, "N1": {"Vzz_1e21_V_per_m2": 8.53, "asymmetry": 0.75, "Vzz_axis": "at 44° to its shortest bond (to N)", "isotope": "14N", "quadrupole_coupling_size_MHz": 4.22, "highest_NQR_line_MHz": 3.95}, "N2": {"Vzz_1e21_V_per_m2": -6.11, "asymmetry": 0.64, "Vzz_axis": "at 67° to its shortest bond (to N)", "isotope": "14N", "quadrupole_coupling_size_MHz": 3.02, "highest_NQR_line_MHz": 2.75}, "N3": {"Vzz_1e21_V_per_m2": -1.99, "asymmetry": 0.11, "Vzz_axis": "towards a neighbouring C", "isotope": "14N", "quadrupole_coupling_size_MHz": 0.983, "highest_NQR_line_MHz": 0.765}, "N4": {"Vzz_1e21_V_per_m2": -5.18, "asymmetry": 0.65, "Vzz_axis": "at 89° to its shortest bond (to C)", "isotope": "14N", "quadrupole_coupling_size_MHz": 2.56, "highest_NQR_line_MHz": 2.33}, "N5": {"Vzz_1e21_V_per_m2": -5.52, "asymmetry": 0.07, "Vzz_axis": "at 55° to its shortest bond (to C)", "isotope": "14N", "quadrupole_coupling_size_MHz": 2.73, "highest_NQR_line_MHz": 2.09}, "H1": {"Vzz_1e21_V_per_m2": 3.0, "asymmetry": 0.05, "isotope": "2H", "quadrupole_coupling_size_MHz": 0.207, "highest_NQR_line_MHz": 0.158}, "H2": {"Vzz_1e21_V_per_m2": 2.85, "asymmetry": 0.06, "isotope": "2H", "quadrupole_coupling_size_MHz": 0.197, "highest_NQR_line_MHz": 0.151}, "H3": {"Vzz_1e21_V_per_m2": 3.02, "asymmetry": 0.06, "isotope": "2H", "quadrupole_coupling_size_MHz": 0.209, "highest_NQR_line_MHz": 0.16}, "H4": {"Vzz_1e21_V_per_m2": 2.97, "asymmetry": 0.06, "isotope": "2H", "quadrupole_coupling_size_MHz": 0.205, "highest_NQR_line_MHz": 0.157}, "H5": {"Vzz_1e21_V_per_m2": 2.89, "asymmetry": 0.06, "isotope": "2H", "quadrupole_coupling_size_MHz": 0.2, "highest_NQR_line_MHz": 0.153}, "H6": {"Vzz_1e21_V_per_m2": 2.96, "asymmetry": 0.06, "isotope": "2H", "quadrupole_coupling_size_MHz": 0.205, "highest_NQR_line_MHz": 0.157}, "H7": {"Vzz_1e21_V_per_m2": 2.77, "asymmetry": 0.09, "isotope": "2H", "quadrupole_coupling_size_MHz": 0.191, "highest_NQR_line_MHz": 0.148}, "H8": {"Vzz_1e21_V_per_m2": 2.86, "asymmetry": 0.06, "isotope": "2H", "quadrupole_coupling_size_MHz": 0.198, "highest_NQR_line_MHz": 0.151}, "H9": {"Vzz_1e21_V_per_m2": 2.86, "asymmetry": 0.05, "isotope": "2H", "quadrupole_coupling_size_MHz": 0.198, "highest_NQR_line_MHz": 0.151}, "H10": {"Vzz_1e21_V_per_m2": 2.93, "asymmetry": 0.08, "isotope": "2H", "quadrupole_coupling_size_MHz": 0.202, "highest_NQR_line_MHz": 0.156}, "H11": {"Vzz_1e21_V_per_m2": 2.71, "asymmetry": 0.09, "isotope": "2H", "quadrupole_coupling_size_MHz": 0.187, "highest_NQR_line_MHz": 0.144}, "H12": {"Vzz_1e21_V_per_m2": 2.98, "asymmetry": 0.05, "isotope": "2H", "quadrupole_coupling_size_MHz": 0.206, "highest_NQR_line_MHz": 0.157}, "H13": {"Vzz_1e21_V_per_m2": 2.87, "asymmetry": 0.05, "isotope": "2H", "quadrupole_coupling_size_MHz": 0.199, "highest_NQR_line_MHz": 0.152}, "H14": {"Vzz_1e21_V_per_m2": 2.79, "asymmetry": 0.07, "isotope": "2H", "quadrupole_coupling_size_MHz": 0.193, "highest_NQR_line_MHz": 0.148}, "S": {"Vzz_1e21_V_per_m2": 21.1, "asymmetry": 0.09, "isotope": "33S", "quadrupole_coupling_size_MHz": 35.5, "highest_NQR_line_MHz": 17.8}}}, "ground_state": {"method": "r²SCAN+rVV10", "program": "dft", "energy_above_hull_meV_per_atom": 266, "magnetic_order": "none"}, "notes_on_the_results": {"notes": ["By Löwdin's projections, N1's p orbital along the axis of Vzz holds 0.92 electrons, and the two across it 1.35 each on average; N2's p orbital along the axis of Vzz holds 1.45 electrons, and the two across it 1.15 each on average; N5's p orbital along the axis of Vzz holds 1.49 electrons, and the two across it 1.20 each on average. These counts move charge from anions to cations, so they compare only between sites with like neighbours, and to about 0.03 electron. In our tests such counts followed large changes of a gradient, but not always those of about 10%.", "Where the asymmetry is near 1, Vzz's sign and axis say little.", "The remaining notes are on the crystal's structure and ground state.", "The crystal's relaxation moved far from the starting structure.", "Its volume ends 6% smaller than in the measured structure from which it began. The calculation leaves out thermal and zero-point expansion.", "In our tests on crystals of molecules, so narrow a gap in r²SCAN+rVV10 was typically 40 to 50% narrower than HSE06's."]}, "run_times": {"this_property": ["r²SCAN+rVV10 single point with electric field gradients (79 atoms, 60 k-points): 58 s on 16 vCPUs (Intel Xeon).", "r²SCAN+rVV10 single point (79 atoms, 60 k-points): 53 s on 16 vCPUs (AMD EPYC).", "Together these used 30 vCPU-minutes."]}}